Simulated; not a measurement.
{"formula": "MgCr2SnSe6", "space_group": "R3", "property": "dielectric response", "method": {"name": "r²SCAN finite displacements for the vibrations and the Born charges, by forces and Berry phases, and HSE06 perturbation theory for the electronic permittivity, at 0 K, in its magnetic order", "program": "dft", "known_error": "In our tests of this method on magnetic insulators in which HSE06 gave a value, most of them with a U, the electronic permittivity was typically 5% from the measured one (12 crystals, whose mean errors reached 10%), and the static one typically 7% (15, many measured at room temperature, whose mean errors reached 21%)."}, "notes": ["Perturbation theory here doesn't take r²SCAN with spin, so the electronic permittivity is HSE06's, on the same structure.", "The indices and the reflectance, at normal incidence, hold well below the gap and above the vibrations, and the polarisability is by Clausius and Mossotti's relation. A single permittivity is a mean over directions, and the single index and the reflectance follow from the mean electronic permittivity. The principal indices are listed lowest first, and the birefringence is their spread.", "Tensors have x along a and y in the plane of a and b, and a Born tensor is that of the atom at its site's listed position, with a row for each direction of the field. An element's sites are numbered in the structure's order.", "The listed frequencies are harmonic, at Γ and transverse, with each degenerate set given once. Stability away from Γ wasn't calculated.", "The static permittivity is for a cell that keeps its shape, so it leaves out any part from a piezoelectric strain.", "The values leave out spin–orbit coupling.", "The remaining notes are on the crystal's structure and ground state.", "With spin–orbit coupling a gap in r²SCAN is usually too narrow, so it needn't be nearer the real one than the gap without.", "r²SCAN can choose the wrong magnetic order, or give one to a crystal that really has none."], "caution": "Some of these results are doubtful; see the notes after them.", "values": {"static_permittivity": 17.1, "electronic_permittivity": 11.6, "ionic_permittivity": 5.43, "refractive_index": 3.41, "principal_refractive_indices": [3.387, 3.387, 3.454], "birefringence": 0.067, "reflectance_below_the_gap": 0.299, "electronic_polarisability_Å3_per_formula_unit": 41.3, "static_permittivity_tensor": [[16.1, 0, 0], [0, 16.1, 0], [0, 0, 18.9]], "electronic_permittivity_tensor": [[11.5, 0, 0], [0, 11.5, 0], [0, 0, 11.9]], "born_charges_e": [{"site": "Mg", "mean": 2.34, "tensor": [[2.31, -0.37, 0], [0.37, 2.31, 0], [0, 0, 2.39]]}, {"site": "Cr1", "mean": 2.26, "tensor": [[2.17, 0.87, 0], [-0.87, 2.17, 0], [0, 0, 2.45]]}, {"site": "Cr2", "mean": 2.46, "tensor": [[2.12, -0.56, 0], [0.56, 2.12, 0], [0, 0, 3.13]]}, {"site": "Sn", "mean": 4.21, "tensor": [[4.25, -0.05, 0], [0.05, 4.25, 0], [0, 0, 4.11]]}, {"site": "Se1", "mean": -1.76, "tensor": [[-1.24, 0.17, 0.25], [-0.16, -2.11, -0.59], [0.6, -0.89, -1.92]]}, {"site": "Se2", "mean": -2.0, "tensor": [[-2.09, 0.27, -0.4], [0.53, -1.79, 0.71], [-0.49, 1.09, -2.11]]}], "infrared_active_frequencies_cm-1": [91, 100, 107, 111, 131, 138, 153, 163, 173, 185, 195, 199, 220, 221, 223, 246, 249, 268], "permittivity_that_each_adds": [0.48, 0.66, 0.35, 0.24, 0.0, 0.03, 0.16, 0.0, 0.11, 0.1, 0.19, 0.22, 0.31, 0.89, 0.55, 0.38, 0.02, 0.75], "other_optical_frequencies_cm-1": [], "highest_polar_longitudinal_frequency_cm-1": 286}, "structure": {"cell": {"a": 6.59, "c": 17.684}, "sites": [["Mg", "3a", 0, 0, 0], ["Cr", "3a", 0, 0, 0.2018], ["Cr", "3a", 0, 0, 0.7013], ["Sn", "3a", 0, 0, 0.5048], ["Se", "9b", 0.0403, 0.3481, 0.2746], ["Se", "9b", 0.0426, 0.6879, 0.7731]], "relaxed_in": "r²SCAN", "starting_structure": "a calculated one from the Alexandria database"}, "ground_state": {"method": "r²SCAN", "program": "dft", "energy_above_hull_meV_per_atom": 82, "magnetic_order": "ferromagnetic"}, "notes_on_the_results": {"notes": ["Of the 5.43 that the ions add to the mean permittivity, 0.89 comes from the vibration at 221 cm⁻¹ (kinetic energy 59% Cr and 37% Se), 0.75 from that at 268 cm⁻¹ (65% Mg and 25% Se) and 0.66 from that at 100 cm⁻¹ (73% Se and 19% Sn). The lowest vibration that adds 0.1 or more is at 91 cm⁻¹ (44% Se, 43% Sn and 12% Cr), and adds 0.48. The polar vibrations' mean frequency, weighted by what each adds and taken over inverse squares, is 147 cm⁻¹.", "The lowest optical vibration's kinetic energy is 44% Se, 43% Sn and 12% Cr, and the highest one's 65% Mg and 25% Se.", "Where the gap without exact exchange is narrow or closed, as it is here, HSE06's electronic permittivity can be far off.", "For comparison, the crystal was relaxed again and calculated wholly in PBEsol, with a U of 2.8 eV on Cr. Its volume there is 0.8% smaller. Its gap on the k-mesh is then 0.14 eV. That gives a mean electronic permittivity of 20.73 and a static one of 25.6, with the lowest vibration at 82 cm⁻¹. That relaxation, and any run in PBEsol with phonons or Berry phases, count in this record's times, but not in its values.", "The remaining notes are on the crystal's structure and ground state.", "Without a U, the gap in r²SCAN of a compound with moments on an open d shell can be several times too narrow."]}, "run_times": {"this_property": ["r²SCAN finite-difference Γ-point phonons with their ground state (10 atoms, 6×6×6 k-mesh, spin-polarised): 8.1 min on 16 vCPUs (Intel Xeon).", "r²SCAN single point with Berry-phase polarisation, 21 runs (10 atoms, 6×6×6 k-mesh, spin-polarised): 30 to 72 s each on 16 vCPUs (Intel Xeon), summing to 18 min.", "HSE06 single point (10 atoms, 50 k-points, spin-polarised): 74 s on 16 vCPUs (Intel Xeon).", "HSE06 DFPT permittivity and Born charges with their ground state (10 atoms, 50 k-points, further k-points of its own for the field's response, spin-polarised): 29 min on 32 vCPUs (Intel Xeon).", "PBEsol+U single point, 13 runs (10 atoms, spin-polarised): from 8 s (3×3×3 k-mesh, light settings) to 46 s (50 k-points) on 4 vCPUs (Intel Xeon), summing to 5.2 min.", "PBEsol+U search for the lowest filling of the orbitals, 2 runs (10 atoms, 16 k-points, spin-polarised, light settings): 7 to 18 s each on 4 vCPUs (Intel Xeon).", "PBEsol+U relaxation (10 atoms, 98 k-points, spin-polarised, 5 steps): 17 s on 16 vCPUs (Intel Xeon).", "PBEsol+U single point with band energies (10 atoms, 6×6×6 k-mesh, bands at 92 k-points, spin-polarised): 10 s on 16 vCPUs (AMD EPYC).", "PBEsol+U single point with band energies (10 atoms, 6×6×6 k-mesh, bands at 11 k-points, spin-polarised): 48 s on 4 vCPUs (Intel Xeon).", "PBEsol+U DFPT Γ-point phonons, permittivity and Born charges with their ground state (10 atoms, 6×6×6 k-mesh, further k-points of its own for the field's response, spin-polarised): 4.8 min on 16 vCPUs (Intel Xeon).", "Together these used 25 vCPU-hours."]}}